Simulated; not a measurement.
{"formula": "Rb2PdPt2S4", "space_group": "Fmmm", "property": "relaxed structure and formation energy", "method": {"name": "r²SCAN+rVV10", "program": "our DFT code"}, "notes": ["A learned potential took the relaxation's first steps, and DFT finished it. No distortion of lower symmetry was looked for, except any that an order of spins or orbitals brings, so the crystal may be unstable against one.", "The values with spin–orbit coupling rest on a further run, with no atom moved. All the others leave it out. In our tests on six compounds, our DFT code and VASP differed by 0.01 eV per atom on average in the coupling's effect on the formation energy.", "The hull is built from a list of measured and predicted phases of these elements, in the same method. Most of those were relaxed by a learned potential and then loosely by DFT, which in a few left the potential's cell as it was.", "In our tests the cohesive energies of 22 transition metals missed by 0.4 eV per atom on average, and a compound carries its elements' errors in proportion.", "The formation energy is relative to bcc Rb, fcc Pd (ferromagnetic in r²SCAN+rVV10, unlike the real metal; the moments lower that metal by about 10 meV per Pd atom), fcc Pt and orthorhombic S₈.", "Our list of phases has no other structure of this formula, so none was compared."], "caution": "Some of these results are doubtful; see the notes after them.", "values": {"formation_energy_eV_per_atom": -0.842, "energy_above_hull_meV_per_atom": 5, "cohesive_energy_eV_per_atom": 4.25, "band_gap_eV": 1.0, "gap_is_direct": true, "least_direct_gap_eV": 1.0, "density_g_per_cm3": 6.02, "volume_Å3_per_atom": 24.41, "magnetic_order": "none", "formation_energy_with_spin_orbit_eV_per_atom": -0.829, "band_gap_with_spin_orbit_eV": 0.95, "least_direct_gap_with_spin_orbit_eV": 0.95, "dimensions_of_bonding": 3, "is_polar": false, "nearest_neighbours_Å": {"Pt–S": 2.35, "Pd–S": 2.36, "Rb–S": 3.47}, "neighbours": {"Rb": "8 S (2 at 3.47, 2 at 3.49 and 4 at 3.73 Å) and 4 Pt at 3.69 Å", "Pd": "4 S at 2.36 Å [PdS₄ square, angles 79 to 101°]", "Pt": "4 S at 2.35 Å [PtS₄ square, angles 80 to 100°]", "S": "2 Pt at 2.35 Å, 1 Pd at 2.36 Å and 4 Rb (1 at 3.47, 1 at 3.49 and 2 at 3.73 Å)"}, "shortest_distances_of_other_pairs_Å": {"Pd–Pt": 3.09, "Pt–Pt": 3.21, "Rb–Pd": 3.8}, "lowest_mixture_of_other_formulas": [{"formula": "Rb2PtS2", "space_group": "Immm", "share_of_atoms": 0.37, "formation_energy_eV_per_atom": -1.105, "structure_is_from": "the Materials Project"}, {"formula": "Rb2Pd3S4", "space_group": "Fddd", "share_of_atoms": 0.333, "formation_energy_eV_per_atom": -0.852, "structure_is_from": "the Materials Project"}, {"formula": "PtS", "space_group": "P4_2/mmc", "share_of_atoms": 0.296, "formation_energy_eV_per_atom": -0.518, "structure_is_from": "the Materials Project"}], "energy_above_that_mixture_meV_per_atom": 5}, "structure": {"cell": {"a": 6.429, "b": 10.533, "c": 12.975}, "sites": [["Rb", "8i", 0, 0, 0.3444], ["Pd", "4a", 0, 0, 0], ["Pt", "8e", 0.25, 0.25, 0], ["S", "16m", 0, 0.1723, 0.1163]], "relaxed_in": "r²SCAN+rVV10", "before_relaxation": {"source": "a calculated one from the Open Quantum Materials Database", "space_group": "Fmmm", "cell": {"a": 6.57, "b": 10.661, "c": 13.303}, "sites": [["Rb", "8i", 0, 0, 0.3454], ["Pd", "4a", 0, 0, 0], ["Pt", "8e", 0.25, 0.25, 0], ["S", "16m", 0, 0.1733, 0.1126]]}}, "notes_on_the_results": {"notes": ["Through its 4 S, Pd shares edges with 4 Pt. Through its 4 S, Pt shares edges with 2 Pd and 2 Pt. That count leaves out Rb.", "The relaxed crystal is itself among the listed phases, one from OQMD.", "No moments survive from a start with parallel spins.", "The band gap is direct, at the zone-boundary point k = (0, 1, 1). Here k is in the reciprocal axes of the conventional cell.", "At its size, the gap in r²SCAN+rVV10 is typically 20 to 40% too narrow, by our tests, and can be under half the real one."], "on_the_method": {"known_error": "On compounds with a large volume per atom in our tests, it missed measured formation enthalpies by 0.06 eV per atom and volumes by 1.7% on average. Its competing phases and elements may have used any of our builds. Put on one zero, their energies agreed within 0.13 meV per atom in nine of ten, but about one magnetic run in fifty ended in another state."}}, "run_times": {"relaxation_and_ground_state": ["The learned potential PET-MAD, first guess at the structure, which DFT may not use (9 atoms): 8 s on 4 vCPUs (AMD EPYC).", "Our DFT code, r²SCAN+rVV10 single point, 3 runs (9 atoms): from 12 s (63 k-points) to 18 s (45 k-points, spin-polarised) on 4 vCPUs (Intel Xeon), summing to 45 s.", "Our DFT code, r²SCAN+rVV10 relaxation (9 atoms, 45 k-points, 6 steps): 21 s on 4 vCPUs (Intel Xeon).", "Our DFT code, r²SCAN+rVV10 single point with band energies (9 atoms, 5×5×5 k-mesh, bands at 120 k-points): 9 s on 16 vCPUs (Intel Xeon).", "Our DFT code, r²SCAN+rVV10 single point with band energies, 2 runs (9 atoms, 5×5×5 k-mesh): 16 s (bands at 14 k-points) and 27 s (bands at 37 k-points) on 4 vCPUs (Intel Xeon).", "Our DFT code, r²SCAN+rVV10+SOC single point with band energies (9 atoms, 63 k-points, bands at 9 k-points): 15 s on 16 vCPUs (Intel Xeon).", "Together these used 14 vCPU-minutes."]}}